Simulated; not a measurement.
{"formula": "Mg3BeAl8O16", "space_group": "P6_3mc", "property": "dielectric response", "method": {"name": "r²SCAN perturbation theory, at 0 K", "program": "dft", "known_error": "In our tests against measurements, in r²SCAN, electronic permittivities of main-group and closed-shell compounds were typically 4% too high (65 crystals), and static ones under 20 were 4% off (85, mostly measured at room temperature)."}, "notes": ["The indices and the reflectance, at normal incidence, hold well below the gap and above the vibrations, and the polarisability is by Clausius and Mossotti's relation. A single permittivity is a mean over directions, and the single index and the reflectance follow from the mean electronic permittivity. The principal indices are listed lowest first, and the birefringence is their spread.", "Tensors have x along a and y in the plane of a and b, and a Born tensor is that of the atom at its site's listed position, with a row for each direction of the field. An element's sites are numbered in the structure's order.", "The listed frequencies are harmonic, at Γ and transverse, with each degenerate set given once. Stability away from Γ wasn't calculated.", "The static permittivity is for a cell that keeps its shape, so it leaves out any part from a piezoelectric strain.", "The remaining notes are on the crystal's structure and ground state.", "The gap in r²SCAN is typically 20 to 30% too narrow, by our tests."], "caution": "The crystal's structure or ground state is in some doubt; see the notes after the results.", "structure": {"cell": {"a": 5.68, "c": 18.323}, "sites": [["Mg", "2a", 0, 0, 0], ["Mg", "2a", 0, 0, 0.2008], ["Mg", "2b", "1/3", "2/3", 0.2665], ["Be", "2b", "1/3", "2/3", 0.0038], ["Al", "2b", "1/3", "2/3", 0.4506], ["Al", "2b", "1/3", "2/3", 0.733], ["Al", "6c", 0.1669, 0.8331, 0.8609], ["Al", "6c", 0.4984, 0.5016, 0.1066], ["O", "2a", 0, 0, 0.3088], ["O", "2b", "1/3", "2/3", 0.1615], ["O", "2b", "1/3", "2/3", 0.5483], ["O", "2b", "1/3", "2/3", 0.9165], ["O", "6c", 0.1618, 0.8382, 0.4175], ["O", "6c", 0.1853, 0.8147, 0.0476], ["O", "6c", 0.1857, 0.8143, 0.6657], ["O", "6c", 0.4807, 0.5193, 0.8003]], "relaxed_in": "r²SCAN", "starting_structure": "a measured one from the Crystallography Open Database"}, "values": {"static_permittivity": 8.0, "electronic_permittivity": 2.92, "ionic_permittivity": 5.08, "refractive_index": 1.71, "principal_refractive_indices": [1.704, 1.709, 1.709], "birefringence": 0.005, "reflectance_below_the_gap": 0.068, "electronic_polarisability_Å3_per_formula_unit": 23.8, "static_permittivity_tensor": [[8.02, 0, 0], [0, 8.02, 0], [0, 0, 7.95]], "electronic_permittivity_tensor": [[2.92, 0, 0], [0, 2.92, 0], [0, 0, 2.9]], "born_charges_e": [{"site": "Mg1", "mean": 2.11, "tensor": [[2.12, 0, 0], [0, 2.12, 0], [0, 0, 2.11]]}, {"site": "Mg2", "mean": 2.05, "tensor": [[2.05, 0, 0], [0, 2.05, 0], [0, 0, 2.07]]}, {"site": "Mg3", "mean": 2.02, "tensor": [[2.0, 0, 0], [0, 2.0, 0], [0, 0, 2.08]]}, {"site": "Be", "mean": 1.73, "tensor": [[1.55, 0, 0], [0, 1.55, 0], [0, 0, 2.08]]}, {"site": "Al1", "mean": 2.81, "tensor": [[2.79, 0, 0], [0, 2.79, 0], [0, 0, 2.87]]}, {"site": "Al2", "mean": 2.8, "tensor": [[2.52, 0, 0], [0, 2.52, 0], [0, 0, 3.36]]}, {"site": "Al3", "mean": 2.85, "tensor": [[3.06, -0.15, -0.12], [-0.15, 2.89, 0.07], [-0.14, 0.08, 2.62]]}, {"site": "Al4", "mean": 2.8, "tensor": [[3.06, -0.32, 0.19], [-0.32, 2.69, -0.11], [0.14, -0.08, 2.64]]}, {"site": "O1", "mean": -1.92, "tensor": [[-1.95, 0, 0], [0, -1.95, 0], [0, 0, -1.85]]}, {"site": "O2", "mean": -1.9, "tensor": [[-1.89, 0, 0], [0, -1.89, 0], [0, 0, -1.93]]}, {"site": "O3", "mean": -1.97, "tensor": [[-1.82, 0, 0], [0, -1.82, 0], [0, 0, -2.25]]}, {"site": "O4", "mean": -1.93, "tensor": [[-1.77, 0, 0], [0, -1.77, 0], [0, 0, -2.23]]}, {"site": "O5", "mean": -1.93, "tensor": [[-2.05, 0.06, -0.24], [0.06, -1.98, 0.14], [-0.21, 0.12, -1.76]]}, {"site": "O6", "mean": -1.86, "tensor": [[-1.93, 0.03, -0.04], [0.03, -1.89, 0.03], [-0.05, 0.03, -1.77]]}, {"site": "O7", "mean": -1.9, "tensor": [[-1.88, -0.02, 0], [-0.02, -1.91, 0], [0.01, -0.01, -1.9]]}, {"site": "O8", "mean": -1.9, "tensor": [[-1.89, 0.01, -0.04], [0.01, -1.88, 0.02], [-0.01, 0, -1.93]]}], "infrared_active_frequencies_cm-1": [151, 231, 276, 283, 301, 311, 317, 319, 322, 328, 352, 372, 379, 384, 407, 418, 437, 440, 451, 476, 489, 496, 498, 512, 538, 550, 555, 564, 587, 599, 606, 622, 625, 635, 648, 664, 671, 674, 693, 710, 717, 750, 757, 766, 775, 817, 835, 953], "permittivity_that_each_adds": [0.0, 0.02, 0.02, 0.01, 0.03, 0.0, 0.0, 0.21, 0.35, 0.0, 0.01, 0.01, 0.01, 0.02, 0.01, 0.1, 0.03, 0.26, 0.04, 0.17, 1.97, 0.38, 0.03, 0.01, 0.16, 0.1, 0.2, 0.05, 0.02, 0.04, 0.05, 0.0, 0.17, 0.06, 0.0, 0.04, 0.15, 0.02, 0.07, 0.05, 0.0, 0.16, 0.01, 0.0, 0.0, 0.0, 0.0, 0.02], "other_optical_frequencies_cm-1": [91, 97, 188, 191, 252, 253, 255, 264, 266, 273, 281, 308, 309, 319, 322, 346, 347, 363, 366, 379, 379, 393, 401, 407, 409, 420, 440, 455, 461, 469, 479, 486, 488, 489, 491, 494, 514, 525, 534, 552, 554, 583, 586, 599, 605, 610, 639, 644, 655, 661, 675, 691, 710, 723, 749, 755, 770, 788, 796, 838, 856, 986], "highest_polar_longitudinal_frequency_cm-1": 986}, "measured": ["Measured: refractive index 1.721 (taaffeite, at 589 nm, single value).", "Measured: size of the birefringence 0.004 (taaffeite, single crystal, at 589 nm).", "Measured: size of the birefringence 0.004 (taaffeite, single crystal, natural gem)."], "ground_state": {"method": "r²SCAN", "program": "dft", "energy_above_hull_meV_per_atom": 0, "magnetic_order": "none"}, "notes_on_the_results": {"notes": ["Of the 5.08 that the ions add to the mean permittivity, 1.97 comes from the vibration at 489 cm⁻¹ (kinetic energy 52% O and 42% Al). The lowest vibration that adds 0.1 or more is at 319 cm⁻¹ (49% Mg, 34% O and 17% Al), and adds 0.21. The polar vibrations' mean frequency, weighted by what each adds and taken over inverse squares, is 471 cm⁻¹.", "The lowest optical vibration's kinetic energy is 47% O and 42% Al, and the highest one's 60% Be and 32% O.", "The remaining notes are on the crystal's structure and ground state.", "Learned potentials relaxed some other structures of this formula and put them higher, and DFT didn't calculate them, so one may still be lower."]}, "run_times": {"this_property": ["r²SCAN DFPT Γ-point phonons, permittivity and Born charges with their ground state (56 atoms, 32 k-points, further k-points of its own for the field's response): 8.3 min on 16 vCPUs (Intel Xeon)."]}}